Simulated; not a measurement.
{"formula": "ZnPdPt2O6", "space_group": "Cmmm", "property": "orbital make-up of the electronic states", "method": {"name": "r²SCAN, with Löwdin's projections of the states", "program": "our DFT code", "known_error": "In our tests on 61 crystals, our DFT code and VASP agreed within 0.05 eV on a centre and 1 point on a share nine times in ten, but another choice of orbitals often changes a share by 10 to 60% of itself, and typically moves a centre by 0.1 eV, or by 0.3 for an early metal's d and 0.7 for a metal's p."}, "notes": ["Our DFT code projects the states on free atoms' orbitals, made orthogonal by Löwdin's method, and our own script averages over energy, so counts and shares are approximate.", "A shell's centre is the mean energy of the middle 80% of its filled states, over all its element's atoms, and its marks are the means around their 10% and 90% points. Its count includes its share of the bonds, so a formally empty shell has one too.", "What a shell has below the lowest energy that is counted, as in the 2s bands of N, O and F, is left out, so its count can be short.", "In our tests against measurement (in arXiv:1505.05245 and arXiv:2007.11150), r²SCAN put the d states of Zn and Cd 1.6 to 3.2 eV too high.", "Energies are from the valence-band top, and states are counted down to −12 eV, or −17 for Zn 3d. A shell may have gaps between its marks, so its centre is a mean and needn't be a level. Weight in a distant band can pull a mark far out, and the centre too.", "The shares of the highest filled and the lowest empty state are means over any states that are degenerate with them. Those within 0.3 eV can differ, since a flatter band nearby can outweigh that state.", "The rest of the states lies in shells that aren't named, such as most elements' outer s, or in no orbital, as between the atoms. Most metals' empty p shells aren't projected on, so their neighbours' counts and shares take in part of that weight.", "These states are calculated without spin–orbit coupling, which would split Pt 5d.", "The remaining notes are on the crystal's structure and ground state.", "The gap of an oxide of Zn, Cd, In or tetravalent Sn in r²SCAN is often half the real one."], "values": {"filled_shells": {"Zn 3d": {"electrons_per_atom": 10.0, "centre_eV": -5.66, "lower_mark_eV": -6.7, "upper_mark_eV": -4.3}, "Pd 4d": {"electrons_per_atom": 8.5, "centre_eV": -2.66, "lower_mark_eV": -6.7, "upper_mark_eV": -1.0}, "Pt 5d": {"electrons_per_atom": 7.6, "centre_eV": -4.35, "lower_mark_eV": -7.9, "upper_mark_eV": -1.4}, "O 2p": {"electrons_per_atom": 4.9, "centre_eV": -4.84, "lower_mark_eV": -7.9, "upper_mark_eV": -1.5}}, "shares_within_0.3_eV_of_the_valence_band_top_percent": {"Pd 4d": 67, "O 2p": 19, "Pt 5d": 6, "the rest": 8}, "shares_within_0.3_eV_of_the_conduction_band_bottom_percent": {"Pt 5d": 42, "O 2p": 31, "Pd 4d": 13, "the rest": 13}, "shares_of_the_highest_filled_state_percent": {"Pd 4d": 62, "O 2p": 23, "Pt 5d": 6, "the rest": 8}, "shares_of_the_lowest_empty_state_percent": {"Pt 5d": 43, "O 2p": 30, "Pd 4d": 15, "the rest": 12}}, "structure": {"cell": {"a": 7.097, "b": 9.95, "c": 3.156}, "sites": [["Zn", "2a", 0, 0, 0], ["Pd", "2b", 0.5, 0, 0], ["Pt", "4f", 0.25, 0.25, 0.5], ["O", "4j", 0, 0.1494, 0.5], ["O", "8p", 0.2108, 0.3719, 0]], "relaxed_in": "r²SCAN", "starting_structure": "a calculated one, made by putting other elements into a structure from the Materials Project or the Crystallography Open Database and relaxing it with the learned potential PET-OMat"}, "ground_state": {"method": "r²SCAN", "program": "our DFT code", "energy_above_hull_meV_per_atom": 0, "magnetic_order": "none"}, "run_times": {"this_property": ["Our DFT code, r²SCAN single point with density of states (10 atoms, 200 k-points, 1,800-point k-mesh for the density of states): 11 s on 16 vCPUs (AMD EPYC)."]}}